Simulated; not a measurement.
{"material": "amorphous SiO₂/largely crystalline HfO₂ with an oxide layer of 75% Al and 25% Ge", "family": "dipole layers between amorphous silica and largely crystalline hafnia", "design": {"dopant": "Ge", "codopant": "Al", "share": 75}, "added_cations_1e14_per_cm2": {"Al": 5.44, "Ge": 1.81}, "method": "Learned potentials made this structure. NEP89 quenched the two films, and PET-MAD relaxed them, and then, with every mass set to 25 u, melted the middle of the stack at 5000 K, held it at 3200 K for 4.5 ps, cooled it to 1400 K in 9 ps and then to 100 K, and relaxed it. r²SCAN at 500 eV (PAW, Γ point, dipole correction) then relaxed it for up to 12 steps, towards 0.12 eV/Å. Atoms tagged 0 stayed where the potentials put them, and those tagged 2 moved as one body. The undoped stacks' and crystalline oxides' values were calculated beforehand in the DFT code, with the same PAW files. A threshold shift is the vacuum step of a blank, which is the same stack with a layer of HfO₂, less this stack's.", "check_against_measurements": "This method missed its check: for six elements, differences between mean shifts were 0.32 V off, where 0.25 was allowed and predicting no change gives 0.44. That supports a large change's direction, and not its size. The other quantities are unchecked. Measured with Al alone, in other stacks: +40 mV for each 10¹⁴/cm² (Suarez-Segovia et al., IEEE Electron Device Letters), and +0.12 V for 0.56 nm of its oxide (Zheng et al., IEEE Transactions on Electron Devices, 2022). No measured shift was compared for Ge.", "limits": "There is no silicon channel, gate metal or fixed charge, and the layer was put at the interface by hand. The potentials have no explicit long-range electrostatics. PET-MAD's energies favour large dipoles more than r²SCAN's do, so it probably exaggerates differences between layers. The slab's free faces can set its gap. The melt's height is fixed by an assumed volume for each oxide, which the added thickness mostly repeats.", "note": "This is one small glass. Its step scatters from glass to glass by 0.6 to 1.2 V, depending on the layer, so only the mean of many is a prediction. A state's shares are as the DFT code divides it among the atoms, and another division would give other shares.", "zero_of_the_shifts": "The blank only adds HfO₂ to HfO₂, which should shift nothing, yet its vacuum step lies 0.26 ± 0.05 V from that of the stack with no layer, for an unknown cause. So the zero of these shifts is unsure by about that much, and those from the blank were mostly more negative than the measured ones.", "threshold_shift_of_all_cells_V": {"mean": 0.224, "standard_error": 0.083, "cells": 125, "mean_from_the_stack_with_no_layer": 0.476}, "r2SCAN": {"vacuum_step_hafnia_less_silica_eV": -1.222, "slab_gap_eV": 3.955, "highest_filled_state_shares": {"O": 0.95, "Si": 0.0, "Hf": 0.01, "Al": 0.04, "Ge": 0.01}, "lowest_empty_state_shares": {"O": 0.36, "Si": 0.04, "Hf": 0.0, "Al": 0.01, "Ge": 0.59}, "threshold_shift_V": -0.458, "largest_force_left_eV_per_angstrom": 0.075, "dopants": {"Al": {"effective_coordination_number": 4.09, "oxygen_bond_angstrom": 1.778, "share_of_its_oxygens_on_Si": 0.36, "share_of_its_oxygens_on_Hf": 0.55}, "Ge": {"effective_coordination_number": 2.95, "oxygen_bond_angstrom": 1.781, "share_of_its_oxygens_on_Si": 0.5, "share_of_its_oxygens_on_Hf": 0.33}}, "Si_O_Si_bridges": 41, "oxygens_on_one_Si": 14, "O_O_bonds": 1}, "structure_from_the_learned_potentials": {"cell_angstrom": [10.5, 10.5, 29.0], "elements": "O O Si O O Si O Si Si O O O Si O O O O O O O O O O Si O O O O O Si Si O Si Si O O O O Si O O O O Si Si O Si Si Si O O Si Si O Si O O O Si O O O Si O Si O O Si O O O Si O O Hf O O O Hf O Hf O O O O O O Hf O O Hf O O O O O Hf O Hf O Hf O Hf O Hf Hf O Hf Hf Hf O Hf O O Hf O O Hf O Hf O Hf O O O O O O O O Hf Hf O Hf O O O O Hf O Hf O O O O O O Al O O O O Al O O O Ge Al Ge Al Al O Al O O", "tags": "101110010000011110111100011001100101111000100010100000101101001000011010121221211211122112111121122211222212222121212122112212211112111222211212111111111111111111111", "positions_angstrom": [[6.784, 6.8, 11.195], [4.267, 9.809, 8.887], [9.123, 1.681, 14.59], [10.082, 5.488, 14.722], [10.434, 4.344, 11.517], [1.011, 0.326, 6.839], [6.202, 9.382, 6.966], [6.346, 10.236, 11.634], [4.406, 6.244, 7.308], [1.91, 1.123, 5.738], [3.037, 5.492, 7.699], [6.726, 3.792, 5.278], [10.164, 8.204, 6.727], [1.056, 6.339, 10.12], [6.131, 0.28, 13.096], [3.076, 9.31, 12.939], [8.205, 2.821, 11.708], [7.624, 4.59, 7.697], [2.627, 8.78, 10.404], [8.071, 6.459, 16.14], [1.752, 4.433, 16.074], [0.424, 9.433, 12.527], [8.337, 10.475, 7.957], [10.288, 6.881, 9.268], [7.386, 8.302, 9.005], [1.65, 3.904, 9.379], [7.803, 9.271, 11.499], [5.408, 3.419, 7.56], [9.9, 5.67, 8.262], [1.69, 10.06, 13.291], [3.677, 8.551, 11.643], [10.489, 1.35, 7.545], [3.357, 1.663, 6.265], [1.27, 4.828, 10.671], [8.288, 2.269, 6.625], [8.215, 5.063, 12.981], [2.568, 4.709, 11.602], [5.164, 4.822, 12.385], [7.738, 7.848, 10.518], [9.252, 4.658, 5.775], [2.946, 2.609, 7.546], [0.332, 9.541, 6.114], [2.593, 0.876, 10.375], [2.288, 4.052, 7.874], [7.985, 3.82, 6.306], [8.599, 2.178, 9.261], [7.437, 2.368, 10.38], [4.647, 9.438, 7.346], [2.775, 10.089, 9.431], [0.233, 6.815, 6.092], [1.908, 10.267, 8.064], [6.268, 4.406, 8.55], [8.918, 1.454, 7.863], [4.84, 5.424, 5.942], [3.149, 4.231, 15.234], [10.433, 8.205, 8.341], [3.16, 5.292, 14.021], [6.49, 3.627, 9.934], [7.622, 9.087, 7.62], [9.239, 7.262, 10.444], [4.16, 0.255, 6.492], [5.475, 5.844, 8.517], [9.202, 3.843, 12.478], [4.175, 7.852, 7.098], [10.364, 5.351, 6.73], [8.543, 8.26, 6.567], [1.026, 4.237, 6.873], [3.701, 5.444, 12.496], [3.78, 6.999, 12.022], [4.233, 2.712, 5.348], [6.609, 0.981, 10.601], [5.255, 3.833, 5.964], [2.579, 5.297, 18.734], [6.724, 0.756, 23.661], [1.559, 2.391, 19.608], [6.727, 4.255, 23.671], [1.472, 0.754, 23.662], [8.407, 10.036, 18.369], [2.768, 9.496, 23.293], [5.424, 7.865, 20.123], [6.344, 7.681, 15.908], [9.494, 2.504, 21.902], [6.009, 0.887, 19.967], [3.0, 2.654, 14.894], [5.0, 6.186, 18.368], [9.165, 7.756, 23.714], [6.772, 6.002, 21.71], [4.332, 4.371, 18.191], [5.632, 2.568, 17.976], [6.768, 9.505, 21.704], [0.947, 5.887, 19.445], [2.861, 0.534, 19.753], [0.876, 9.804, 17.658], [2.909, 8.365, 18.539], [6.773, 2.512, 21.708], [1.706, 10.072, 14.95], [1.823, 1.465, 15.886], [1.52, 6.0, 21.71], [2.77, 2.499, 23.295], [6.724, 7.757, 23.663], [6.922, 9.387, 19.44], [7.537, 4.697, 18.427], [8.02, 9.502, 23.288], [4.24, 9.498, 21.902], [0.106, 0.753, 22.188], [8.021, 2.502, 23.292], [7.633, 1.838, 15.181], [8.021, 6.002, 23.295], [2.769, 5.997, 23.297], [0.106, 7.752, 22.189], [3.914, 7.75, 23.72], [6.98, 2.781, 19.418], [3.918, 4.248, 23.722], [1.08, 2.079, 17.697], [5.354, 7.75, 22.192], [8.184, 7.748, 20.161], [4.243, 6.0, 21.909], [9.787, 0.821, 17.931], [1.472, 7.749, 23.665], [0.109, 4.253, 22.192], [5.637, 4.323, 20.066], [1.548, 9.483, 19.555], [9.165, 0.75, 23.713], [9.492, 9.504, 21.896], [5.246, 9.684, 18.31], [3.913, 0.744, 23.715], [1.523, 2.509, 21.708], [10.162, 1.32, 15.795], [6.764, 7.739, 17.994], [6.805, 9.47, 15.524], [2.502, 8.862, 16.534], [5.36, 4.252, 22.196], [8.906, 7.858, 13.739], [4.403, 0.987, 18.508], [3.283, 0.457, 16.839], [4.245, 2.502, 21.908], [1.519, 9.5, 21.706], [9.168, 4.251, 23.715], [5.354, 0.75, 22.19], [0.553, 7.78, 20.061], [6.645, 6.19, 19.624], [1.476, 4.252, 23.67], [1.683, 1.148, 12.94], [9.493, 6.002, 21.906], [8.704, 6.629, 19.39], [6.575, 6.629, 14.166], [8.799, 0.27, 13.732], [7.06, 0.316, 14.522], [8.718, 2.246, 18.73], [4.375, 4.474, 16.229], [1.494, 7.307, 15.994], [0.372, 4.086, 20.067], [9.247, 9.252, 12.909], [3.371, 2.803, 19.032], [9.736, 2.895, 13.704], [10.374, 5.724, 17.614], [1.142, 1.543, 11.228], [8.553, 6.321, 14.388], [0.677, 5.788, 15.973], [4.676, 7.948, 18.344], [8.603, 5.885, 17.668], [0.262, 0.714, 19.918], [6.56, 5.812, 12.604], [4.373, 7.999, 16.442], [5.146, 9.206, 11.291]]}, "structure_after_r2SCAN": {"cell_angstrom": [10.5, 10.5, 29.0], "elements": "O O Si O O Si O Si Si O O O Si O O O O O O O O O O Si O O O O O Si Si O Si Si O O O O Si O O O O Si Si O Si Si Si O O Si Si O Si O O O Si O O O Si O Si O O Si O O O Si O O Hf O O O Hf O Hf O O O O O O Hf O O Hf O O O O O Hf O Hf O Hf O Hf O Hf Hf O Hf Hf Hf O Hf O O Hf O O Hf O Hf O Hf O O O O O O O O Hf Hf O Hf O O O O Hf O Hf O O O O O O Al O O O O Al O O O Ge Al Ge Al Al O Al O O", "tags": "101110010000011110111100011001100101111000100010100000101101001000011010121221211211122112111121122211222212222121212122112212211112111222211212111111111111111111111", "positions_angstrom": [[6.815, 6.878, 11.224], [4.267, 9.809, 8.887], [9.233, 1.805, 14.593], [10.244, 5.668, 14.684], [10.501, 4.406, 11.499], [1.011, 0.326, 6.839], [6.202, 9.382, 6.966], [6.391, 10.312, 11.628], [4.406, 6.244, 7.308], [1.91, 1.123, 5.738], [3.037, 5.492, 7.699], [6.726, 3.792, 5.278], [10.164, 8.204, 6.727], [1.092, 6.376, 10.086], [6.201, 0.379, 13.085], [3.153, 9.371, 12.952], [8.263, 2.908, 11.7], [7.624, 4.59, 7.697], [2.636, 8.836, 10.43], [8.275, 6.692, 16.104], [1.887, 4.597, 16.059], [0.529, 9.684, 12.499], [8.337, 10.475, 7.957], [10.288, 6.881, 9.268], [7.386, 8.302, 9.005], [1.696, 3.921, 9.396], [7.853, 9.362, 11.466], [5.408, 3.419, 7.56], [9.9, 5.67, 8.262], [1.828, 10.225, 13.298], [3.726, 8.625, 11.634], [10.489, 1.35, 7.545], [3.357, 1.663, 6.265], [1.339, 4.883, 10.665], [8.288, 2.269, 6.625], [8.313, 5.16, 12.981], [2.64, 4.794, 11.595], [5.248, 4.901, 12.406], [7.772, 7.909, 10.529], [9.252, 4.658, 5.775], [2.946, 2.609, 7.546], [0.332, 9.541, 6.114], [2.612, 0.923, 10.345], [2.288, 4.052, 7.874], [7.985, 3.82, 6.306], [8.599, 2.178, 9.261], [7.472, 2.428, 10.392], [4.647, 9.438, 7.346], [2.782, 10.12, 9.427], [0.233, 6.815, 6.092], [1.908, 10.267, 8.064], [6.268, 4.406, 8.55], [8.918, 1.454, 7.863], [4.84, 5.424, 5.942], [3.29, 4.405, 15.232], [10.433, 8.205, 8.341], [3.251, 5.449, 14.005], [6.507, 3.666, 9.946], [7.622, 9.087, 7.62], [9.262, 7.29, 10.448], [4.16, 0.255, 6.492], [5.475, 5.844, 8.517], [9.271, 3.929, 12.463], [4.175, 7.852, 7.098], [10.364, 5.351, 6.73], [8.543, 8.26, 6.567], [1.026, 4.237, 6.873], [3.785, 5.533, 12.477], [3.87, 7.076, 11.984], [4.233, 2.712, 5.348], [6.627, 1.057, 10.603], [5.255, 3.833, 5.964], [2.773, 5.54, 18.696], [6.966, 0.993, 23.639], [1.755, 2.622, 19.579], [6.969, 4.493, 23.649], [1.715, 0.991, 23.64], [8.592, 10.233, 18.332], [3.01, 9.734, 23.27], [5.636, 8.102, 20.1], [6.501, 7.843, 15.901], [9.736, 2.741, 21.88], [6.202, 1.12, 19.947], [3.178, 2.826, 14.897], [5.2, 6.42, 18.355], [9.407, 7.993, 23.692], [7.014, 6.24, 21.687], [4.531, 4.605, 18.184], [5.83, 2.792, 17.952], [7.011, 9.743, 21.682], [1.148, 6.123, 19.417], [3.061, 0.779, 19.724], [1.063, 10.004, 17.649], [3.111, 8.586, 18.533], [7.015, 2.75, 21.685], [1.839, 10.245, 14.946], [1.977, 1.65, 15.874], [1.763, 6.237, 21.687], [3.013, 2.737, 23.273], [6.967, 7.994, 23.641], [7.108, 9.628, 19.422], [7.749, 4.928, 18.397], [8.262, 9.74, 23.266], [4.483, 9.736, 21.88], [0.349, 0.991, 22.166], [8.263, 2.739, 23.27], [7.742, 1.977, 15.172], [8.263, 6.24, 23.272], [3.011, 6.235, 23.275], [0.348, 7.99, 22.166], [4.156, 7.987, 23.697], [7.176, 3.003, 19.391], [4.161, 4.485, 23.699], [1.255, 2.282, 17.672], [5.597, 7.987, 22.17], [8.373, 7.973, 20.128], [4.485, 6.238, 21.887], [9.971, 1.016, 17.929], [1.714, 7.987, 23.642], [0.352, 4.49, 22.17], [5.852, 4.558, 20.04], [1.762, 9.714, 19.542], [9.407, 0.988, 23.691], [9.734, 9.741, 21.874], [5.434, 9.916, 18.286], [4.155, 0.982, 23.693], [1.765, 2.747, 21.686], [10.293, 1.47, 15.783], [6.948, 7.969, 17.965], [6.974, 9.612, 15.481], [2.67, 9.052, 16.53], [5.602, 4.49, 22.174], [9.048, 7.965, 13.596], [4.591, 1.216, 18.468], [3.443, 0.662, 16.82], [4.487, 2.74, 21.886], [1.761, 9.738, 21.683], [9.41, 4.488, 23.693], [5.596, 0.988, 22.167], [0.773, 8.015, 20.049], [6.868, 6.427, 19.597], [1.718, 4.49, 23.648], [1.902, 1.305, 12.926], [9.735, 6.24, 21.883], [8.933, 6.901, 19.332], [6.712, 6.754, 14.17], [8.895, 0.408, 13.713], [7.154, 0.471, 14.491], [8.905, 2.458, 18.7], [4.512, 4.691, 16.221], [1.685, 7.484, 15.965], [0.598, 4.322, 20.044], [9.353, 9.411, 12.861], [3.564, 3.038, 19.001], [9.835, 3.004, 13.686], [10.564, 5.944, 17.586], [1.192, 1.58, 11.246], [8.697, 6.478, 14.347], [0.841, 5.977, 15.937], [4.877, 8.18, 18.324], [8.799, 6.12, 17.631], [0.461, 0.944, 19.897], [6.643, 5.894, 12.639], [4.544, 8.218, 16.428], [5.184, 9.298, 11.28]]}, "run_times": ["melt and quench of 2 cells with the learned potential PET-MAD, 64 runs (165 atoms): 2,256 to 6,742 s each on 4 vCPUs (AMD EPYC, Intel Xeon).", "r²SCAN relaxation, 128 runs (165 atoms): 96 to 715 s each on 16 vCPUs (AMD EPYC, Intel Xeon).", "HSE06 single point, 4 runs (165 atoms): 383 to 537 s each on 16 vCPUs (AMD EPYC)."]}